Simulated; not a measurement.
{"formula": "Cu2ZnSnS4", "space_group": "Pmn2_1", "property": "core-level binding energy in X-ray photoemission", "of": {"line": "S 2p3/2"}, "method": {"name": "HSE06 without the valence electrons' spin–orbit coupling, with a core electron taken out of one atom in a supercell of 32 atoms, and the valence electrons relaxed (ΔSCF)", "program": "dft", "known_error": "In our tests without moments, this calculation in HSE06 missed 25 measured lines of B to Ti by 0.45 eV on average, mostly on the low side."}, "notes": ["The hole leaves the supercell charged. The DFT code adds 0.27 eV for its periodic images, with the electrons' permittivity of 8.3 to 9.3 that it gives in r²SCAN.", "Counted from the valence band's top, an energy tells as much of that top as of the atom's charge, and a spectrum that is counted from the Fermi level would lie higher.", "The sites of S are numbered as the structure lists them, and a value without a site is the mean over its atoms.", "The energies are the calculation's own, with no measured line to set their scale. In the supercell, the DFT code's search for a lower state of the electrons was off. Satellites, vibrations and surfaces are left out.", "The remaining notes are on the crystal's structure and ground state.", "A real form can lie above another if it is made at high pressure or temperature. DFT can also misrank two forms, as r²SCAN puts rutile above anatase, and hcp Co above bcc.", "r²SCAN puts Cu's and Ag's filled d levels too high, so such a compound's gap is typically 0.6 to 1.1 eV too narrow, and can close."], "caution": "The crystal's structure or ground state is in some doubt; see the notes after the results.", "values": {"binding_energy_from_the_valence_band_top_eV": 161.38, "binding_energy_from_the_valence_band_top_by_site_eV": {"S1": 161.33, "S2": 161.39, "S3": 161.4}, "counted_from": "the valence band's top"}, "structure": {"cell": {"a": 7.607, "b": 6.615, "c": 6.304}, "sites": [["Cu", "4b", 0.2508, 0.1683, 0], ["Zn", "2a", 0, 0.3341, 0.4953], ["Sn", "2a", 0, 0.664, 0.9957], ["S", "2a", 0, 0.3177, 0.867], ["S", "2a", 0, 0.671, 0.383], ["S", "4b", 0.2432, 0.1554, 0.3628]], "relaxed_in": "r²SCAN", "starting_structure": "a calculated one from the Materials Project"}, "ground_state": {"method": "r²SCAN", "program": "dft", "energy_above_hull_meV_per_atom": 10, "magnetic_order": "none"}, "notes_on_the_results": {"notes": ["The same calculation in plain r²SCAN gives a mean of 164.03 eV. Part of that difference is the core's own, and alike in all of the element's crystals.", "The remaining notes are on the crystal's structure and ground state.", "Another structure of this formula, a measured one (COD 4328658) in space group I-4, lies 8 meV per atom below the crystal."]}, "run_times": {"this_property": ["HSE06 single point (16 atoms, 32 k-points): 40 s on 16 vCPUs (AMD EPYC).", "r²SCAN DFPT permittivity and Born charges with their ground state (16 atoms, 96 k-points, further k-points of its own for the field's response): 1.8 min on 16 vCPUs (AMD EPYC).", "pydefect, image-charge correction: 2 s on 4 vCPUs (AMD EPYC).", "HSE06 ΔSCF core-level binding energy from a ground state and a spin-polarised core-hole run, 3 runs (32 atoms, 16 k-points): 12 to 19 min each on 32 vCPUs (AMD EPYC), summing to 43 min.", "r²SCAN single point (16 atoms, 32 k-points): 13 s on 4 vCPUs (AMD EPYC).", "r²SCAN ΔSCF core-level binding energy from a ground state and a spin-polarised core-hole run, 3 runs (32 atoms, 16 k-points): 59 to 80 s each on 16 vCPUs (AMD EPYC), summing to 3.5 min.", "Together these used 25 vCPU-hours."]}}